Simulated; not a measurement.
{"formula": "La3YBi2", "space_group": "P-4m2", "property": "magnetic moments under pressure", "method": {"name": "r²SCAN+rVV10, from cells of slightly less and more volume with the shape and atoms relaxed, at 0 K", "program": "dft", "known_error": "In our tests of r²SCAN on three strongly magnetic metals, the net moment's fall with pressure was within 12% of the measured one in two of them, but three times too small in YFe₂, and in 29 crystals whose d ln m/d ln V was 1 or more, another meta-GGA found no magnetic order in half, and typically differed by a factor of two in the rest."}, "notes": ["The values leave out spin–orbit coupling."], "caution": "Some of these results are doubtful; see the notes after them.", "values": {"log_moment_slope_with_log_volume": null, "hydrostatic_bulk_modulus_GPa": 51.0}, "structure": {"cell": {"a": 4.69, "c": 9.154}, "sites": [["La", "1a", 0, 0, 0], ["La", "2g", 0, 0.5, 0.357], ["Y", "1b", 0.5, 0.5, 0], ["Bi", "2g", 0, 0.5, 0.7293]], "relaxed_in": "r²SCAN+rVV10", "starting_structure": "a calculated one from the Alexandria database"}, "ground_state": {"method": "r²SCAN+rVV10", "program": "dft", "energy_above_hull_meV_per_atom": 44, "magnetic_order": "ferrimagnetic", "kind_of_order_is_decided_in_this_method": false}, "notes_on_the_results": {"notes": ["With 2% less and more volume (steps of 0.02 in ln V), and the shape and atoms relaxed, in the same magnetic order, the pressure changes by +1.05 and −0.99 GPa, which is a bulk modulus of 51.0 GPa. Each 1% of volume changes a by 0.35% and c by 0.30%.", "The integral of the spin density's size, which is 0.26 μB per atom, changes by −6.58% when squeezed and by +3.49% when stretched. Those make no single slope, as where the spin state changes. The squeezed side alone gives a d ln m/d ln V of 3.29 and the stretched side 1.74, and neither counts as a result.", "The remaining notes are on the crystal's structure and ground state.", "The magnetic order is undecided, since the lowest states are too close to rank with confidence. DFT often gives a metal weak moments that the real one lacks, so this one's may not be real."]}, "run_times": {"this_property": ["r²SCAN+rVV10 relaxation in a fixed cell, 5 runs (6 atoms, 432 k-points, spin-polarised): from 35 s (2 steps) to 77 s (3 steps) on 16 vCPUs (Intel Xeon), summing to 4.1 min."]}}